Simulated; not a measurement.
{"formula": "PbNi6Mn2Te3O18", "space_group": "P6_3/m", "property": "relaxed structure and formation energy", "method": {"name": "r²SCAN+U (U = 2.4 eV on Ni and 1.7 eV on Mn)", "program": "our DFT code", "known_error": "On oxides and halides with a U in our tests, it missed measured formation enthalpies by 0.03 eV per atom and volumes by 1% on average. Its competing phases and elements may have used any of our builds. Put on one zero, their energies agreed within 0.13 meV per atom in nine of ten, but about one magnetic run in fifty ended in another state."}, "notes": ["A learned potential took the relaxation's first steps, and DFT finished it. No distortion of lower symmetry was looked for, except any that an order of spins or orbitals brings, so the crystal may be unstable against one.", "The values with spin–orbit coupling rest on a further run, with no atom moved and the spins started along c. All the others leave it out. In our tests on six compounds, our DFT code and VASP differed by 0.01 eV per atom on average in the coupling's effect on the formation energy.", "The hull is built from a list of measured and predicted phases of these elements, in the same method. Most of those were relaxed by a learned potential and then loosely by DFT, which in a few left the potential's cell as it was.", "The energies of the metals with a U, and of O₂, F₂ and Cl₂, each have a shift that is fitted to measured formation enthalpies.", "A label such as O1 counts that element's sites, in the structure's order.", "Our list of phases has no other structure of this formula, so none was compared.", "In our tests on oxides, the gap in r²SCAN with a U missed measured ones by 0.5 eV on average, and was about as often too wide as too narrow.", "r²SCAN+U can choose the wrong magnetic order, or give one to a crystal that really has none."], "structure": {"cell": {"a": 9.308, "c": 8.83}, "sites": [["Pb", "2b", 0, 0, 0], ["Ni", "12i", 0.0126, 0.3604, 0.0894], ["Mn", "4f", "1/3", "2/3", 0.0603], ["Te", "6h", 0.3624, 0.3371, 0.25], ["O", "6h", 0.1336, 0.5526, 0.25], ["O", "6h", 0.2927, 0.1066, 0.25], ["O", "12i", 0.1003, 0.7945, 0.0911], ["O", "12i", 0.1294, 0.5231, 0.5876]], "relaxed_in": "r²SCAN+U (U = 2.4 eV on Ni and 1.7 eV on Mn)", "before_relaxation": {"source": "a calculated one from the Materials Project", "space_group": "P6_3/m", "cell": {"a": 9.269, "c": 8.82}, "sites": [["Pb", "2b", 0, 0, 0], ["Ni", "12i", 0.0126, 0.3608, 0.0886], ["Mn", "4f", "1/3", "2/3", 0.0607], ["Te", "6h", 0.3627, 0.3369, 0.25], ["O", "6h", 0.1338, 0.5519, 0.25], ["O", "6h", 0.2939, 0.1057, 0.25], ["O", "12i", 0.0998, 0.7946, 0.0911], ["O", "12i", 0.1299, 0.5245, 0.5867]]}}, "values": {"formation_energy_eV_per_atom": -1.416, "energy_above_hull_meV_per_atom": 0, "band_gap_eV": 2.65, "gap_is_direct": false, "least_direct_gap_eV": 2.67, "density_g_per_cm3": 6.72, "volume_Å3_per_atom": 11.04, "magnetic_order": "antiferromagnetic", "kind_of_order_is_decided_in_this_method": true, "net_moment_μB_per_formula_unit": 0.0, "formation_energy_with_spin_orbit_eV_per_atom": -1.397, "band_gap_with_spin_orbit_eV": 2.66, "dimensions_of_bonding": 3, "is_polar": false, "nearest_neighbours_Å": {"Te–O": 1.9, "Ni–O": 2.02, "Mn–O": 2.13, "Pb–O": 2.64}, "neighbours": {"Pb": "6 O at 2.64 Å", "Ni": "6 O at 2.02 to 2.11 Å [NiO₆ octahedron, angles 77 to 101°]", "Mn": "6 O (3 at 2.13 and 3 at 2.33 Å) [MnO₆ trigonal prism]", "Te": "6 O (1 at 1.90, 4 at 1.94 and 1 at 2.00 Å) [TeO₆ octahedron, angles 83 to 95°]", "O1": "1 Te at 2.00 Å, 2 Ni at 2.11 Å and 2 Mn at 2.33 Å", "O2": "1 Te at 1.90 Å and 2 Ni at 2.02 Å", "O3": "1 Te at 1.94 Å, 2 Ni at 2.05 and 2.10 Å and 1 Pb at 2.64 Å", "O4": "1 Te at 1.94 Å, 2 Ni at 2.07 and 2.09 Å and 1 Mn at 2.13 Å"}, "shortest_distances_of_other_pairs_Å": {"Ni–Ni": 2.84, "Ni–Mn": 2.93, "Mn–Mn": 3.35, "Pb–Ni": 3.39}, "lowest_mixture_of_other_formulas": [{"formula": "Ni3TeO6", "space_group": "R3", "share_of_atoms": 0.348, "formation_energy_eV_per_atom": -1.263, "structure_is_from": "the Materials Project"}, {"formula": "Pb6Ni9Te5O30", "space_group": "P6_322", "share_of_atoms": 0.227, "formation_energy_eV_per_atom": -1.325}, {"formula": "NiMn2O4", "space_group": "P4_122", "share_of_atoms": 0.212, "formation_energy_eV_per_atom": -1.807, "structure_is_by_analogy": true}, {"formula": "Ni2Te3O8", "space_group": "C2/c", "share_of_atoms": 0.158, "formation_energy_eV_per_atom": -1.225, "structure_is_from": "the Materials Project"}, {"formula": "PbMnTeO6", "space_group": "P312", "share_of_atoms": 0.054, "formation_energy_eV_per_atom": -1.527, "structure_is_from": "Alexandria"}], "energy_above_that_mixture_meV_per_atom": -15}, "notes_on_the_results": {"notes": ["Through its 6 O, Pb shares edges with 6 Ni, and corners with 6 Te. Through its 6 O, Ni shares edges with 1 Pb, 2 Ni, 1 Mn and 2 Te, and corners with 2 Ni (Ni–O–Ni 124°), 2 Mn and 2 Te. Through its 6 O, Mn shares a face with 1 Mn, edges with 3 Ni, and corners with 6 Ni and 6 Te. Through its 6 O, Te shares edges with 4 Ni, and corners with 2 Pb, 4 Ni and 4 Mn.", "The formation energy is relative to fcc Pb, Ni's fitted energy, Mn's fitted energy, trigonal Te and O₂'s fitted energy.", "The relaxed crystal is itself among the listed phases, one from the Materials Project, and the Materials Project or the COD lists a sample in its space group.", "Occupations of the d shells' natural orbitals, out of 1 for each spin, with U = 1.7 eV on Mn and 2.4 eV on Ni: Ni, majority 1.00 × 3, 0.99 × 2 and minority 1.00, 0.99 × 2, 0.16, 0.14; Mn, majority 1.00 × 2, 0.99 × 3 and minority 0.07 × 2, 0.04 × 2, 0.03.", "The band gap is indirect, from K to Γ. The least direct gap lies at Γ."]}, "run_times": {"relaxation_and_ground_state": ["The learned potential PET-OMat, first guess at the structure, which DFT may not use (60 atoms): 14 s on 4 vCPUs (AMD EPYC).", "Our DFT code, r²SCAN+U single point, 64 runs (spin-polarised): from 50 s to 6.7 min (both of those: 60 atoms, 3×3×3 k-mesh, light settings) on 4 vCPUs, summing to 2.5 h.", "Our DFT code, r²SCAN+U single point, 5 runs (60 atoms, 3×3×3 k-mesh, spin-polarised, light settings): 22 to 72 s each on 16 vCPUs, summing to 3.0 min.", "Our DFT code, r²SCAN+U single point, 4 runs (60 atoms, 3×3×3 k-mesh, spin-polarised, light settings): 4 to 5 s each on one H100 GPU, summing to 19 s.", "Our DFT code, r²SCAN+U relaxation, 2 runs (60 atoms, 3×3×3 k-mesh, spin-polarised, 6 steps): 7 to 8 s each on one H100 GPU.", "Our DFT code, r²SCAN+U relaxation, 2 runs (60 atoms, 80 k-points, spin-polarised, 2 steps): 34 to 65 s each on 16 vCPUs.", "Our DFT code, r²SCAN+U single point with band energies, 2 runs (60 atoms, spin-polarised): 5 s (3×3×3 k-mesh, bands at 10 k-points) and 8 s (80 k-points, bands at 48 k-points) on one H100 GPU.", "Our DFT code, r²SCAN+U single point with band energies (60 atoms, 80 k-points, bands at 18 k-points, spin-polarised): 61 s on 16 vCPUs (AMD EPYC).", "Our DFT code, r²SCAN+U+SOC single point with band energies (60 atoms, 3×3×3 k-mesh, bands at 10 k-points): 4.8 min on 16 vCPUs (Intel Xeon).", "Together these used 13 vCPU-hours and 48 s of an H100."]}}